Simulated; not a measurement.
{"formula": "Fe4Pd15Te", "space_group": "P4/mmm", "property": "plasma frequency and Fermi velocity", "method": {"name": "r²SCAN", "program": "The DFT code and BoltzTraP2 26.3.1", "known_error": "In our tests on 28 metals, its plasma frequencies missed the measured ones by 13% in the median and were mostly too high, most of all in the magnets Fe and FeSn, at 1.7 and 2.6 times the measured."}, "notes": ["BoltzTraP2 interpolated the bands from 497 irreducible k-points. The sums over the Fermi surface are at 300 K, without spin–orbit coupling. The plasma frequency is Drude's, unscreened. All electrons are taken to have one mean free path λ, which isn't calculated. Correlations that make electrons heavier are left out.", "These are the figures of the magnetic order that is given, and can change much with that order.", "The remaining notes are on the crystal's structure and ground state.", "r²SCAN can give a metal moments that are too large, or that the real one lacks, and can choose the wrong order."], "caution": "The crystal's structure or ground state is in some doubt; see the notes after the results.", "structure": {"cell": {"a": 3.899, "c": 19.558}, "sites": [["Fe", "2g", 0, 0, 0.2074], ["Fe", "2g", 0, 0, 0.4023], ["Pd", "1c", 0.5, 0.5, 0], ["Pd", "2e", 0, 0.5, 0.5], ["Pd", "2h", 0.5, 0.5, 0.2081], ["Pd", "2h", 0.5, 0.5, 0.4027], ["Pd", "4i", 0, 0.5, 0.1112], ["Pd", "4i", 0, 0.5, 0.3056], ["Te", "1a", 0, 0, 0]], "relaxed_in": "r²SCAN", "starting_structure": "a calculated one from the Alexandria database"}, "values": {"plasma_frequency_eV": 3.29, "rms_fermi_velocity_1e5_m_per_s": 3.14, "resistivity_times_mean_free_path_1e-16_ohm_m2": 19.1, "lowest_plasma_frequency_eV": 2.54, "highest_plasma_frequency_eV": 3.61, "resistivity_times_mean_free_path_along_best_axis_1e-16_ohm_m2": 16.0, "resistivity_times_mean_free_path_along_worst_axis_1e-16_ohm_m2": 31.5, "spin_polarisation_of_current_percent": 52}, "ground_state": {"method": "r²SCAN", "program": "dft", "energy_above_hull_meV_per_atom": 32, "magnetic_order": "ferromagnetic", "kind_of_order_is_decided_in_this_method": false}, "notes_on_the_results": {"notes": ["The plasma frequency is 3.61 eV in the ab plane and 2.54 along c, with a root mean square of 3.29.", "The resistivity times λ is 16.0 × 10⁻¹⁶ Ω m² in the ab plane and 31.5 along c, with a harmonic mean of 19.1.", "The mean plasma frequency is 2.87 eV for the majority spin and 1.62 eV for the minority spin, which add in squares. In these sums the two spins have 0.14 and 0.49 states per eV and atom, with root-mean-square velocities of 5.82 and 1.75 × 10⁵ m/s. With one relaxation time, the current's spin polarisation is 52%, in favour of the majority spin.", "The remaining notes are on the crystal's structure and ground state.", "The magnetic order is undecided, since the lowest states are too close to rank with confidence."]}, "run_times": {"this_property": ["r²SCAN single point with band energies, 12 runs (20 atoms, 784 k-points, spin-polarised): from 83 s to 4.9 min (both of those: bands at 160 k-points) on 16 vCPUs (Intel Xeon), summing to 35 min.", "BoltzTraP2, band interpolation and Boltzmann transport, 4 runs (20 atoms, 29 bands): from 7 s (44 irreducible k-points) to 14 s (497 irreducible k-points) on 4 vCPUs (AMD EPYC), summing to 37 s.", "Together these used 9.4 vCPU-hours."]}}